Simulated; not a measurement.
{"film": "amorphous Ga–Zn oxide (Ga:Zn = 1:1)", "defect": "one H in an oxygen vacancy", "series": "Single H atoms in oxygen vacancies in amorphous Ga–Zn oxide (Ga:Zn = 1:1), from site to site", "method": "Plane-wave PAW DFT in our DFT code, at the one k-point (¼, ¼, ¼) and at the film's own fixed lattice. r²SCAN found the structures, with the middle of a smooth cutoff at 330 eV in the searches and then at 540 eV. HSE06, DD-PBE0 and HISS are single points at those structures, at 510 eV. DD-PBE0 has 1/ε∞ = 0.306 of exact exchange, by the film's calculated ε∞, and HISS is a double range-separated hybrid. An even number of electrons was relaxed without spin, and then tested for a lower magnetic state in r²SCAN, but in the hybrids only at saddles with a narrow gap. \"HSE06, relaxed\" is no single point, but has each structure converged again in HSE06. At each charge DFT relaxed starting structures about the site, and for a full shell that stayed there a learned potential proposed more. The lowest form at the site was taken, which needn't be the lowest in the cell. Where hops were searched, it then settled, step by step, into any lower minimum that it reaches with its electrons kept, either over less than 0.2 eV or, if that minimum is no hop away, by a way no higher than its lowest hop. Values are for the settled form unless they say otherwise. Only forms with the H on metal were searched, and a hydroxyl beside trapped electrons may lie lower. Further electrons count as the defect's if a metal within 4.2 Å of the H has a good share of them, so their trap may be a new bond beside it. Some starts at −1 moved metals or an O by 1 to 3 Å to make room for one, and how fast such a form arises is unknown. The learned potential followed up only the first round of those starts, and only where that gave a new or lower form. A formation energy has the Fermi level at the conduction edge, counts O from ½O₂ and H from ½H₂ at rest, and has Kumagai and Oba's correction for a charge's images. A level (q/q′) is the Fermi level at which those charges tie. Levels are counted from the same method's conduction edge in the perfect cell, with its atoms at rest, so a negative one is in the gap and a positive one in the band. That edge is at Γ, from a 2×2×2 mesh. Electrons that spread over more than a quarter of the atoms are the band's, and give no value. Atoms' shares and charges, lengths and harmonic wavenumbers are r²SCAN's. A free energy adds the ideal gas and three modes for each atom that comes or goes, and no other change in the film's vibrations or edges. To see whether the glass itself had relaxed, each full shell's form was undone, with any missing O put back in the best of up to 25 holes. A form one hop away wasn't, and may include such a gain. It's the end of one of the lowest few hops, and others may end lower. In, Ga and Zn count as bonded to O within 2.65, 2.35 and 2.5 Å, and to H within 2.45, 2.2 and 2.25. A bond to O is broken or made if it passes that by 0.15 Å on both sides. Coordinates are in Å from the O, the vacant site, the H or the middle of two H.", "film's_making": "The film is modelled by 8 cubic, periodic and stoichiometric cells of 162 atoms, with no surface and no hydrogen of their own. A learned potential cooled each from a melt, at 10 K/ps from 1,900 to 700 K, at no pressure. r²SCAN relaxed the cells to zero pressure, though a cube keeps a shear stress of about 1 GPa, and aged them: it put a vacancy (neutral, and +2) or a proton at each O, or a hydride beside each metal atom, relaxed, undid that and relaxed again, and kept any form that was over 0.04 eV lower with no O–O or metal–metal bond. A wider search can still find lower ones. A sputtered or ALD film isn't made so, and its structure may differ.", "known_errors": "At 34 sites r²SCAN's search was repeated with twice the effort and another seed. Of their 60 forms, 49 kept their energy within 0.05 eV. Seven came out lower, by up to 0.4 eV (about 30% of r²SCAN's gap), and four higher, by up to 0.75. Forms in five compositions were relaxed again in cells eight times as large, in r²SCAN at the lower cutoff and with no new search. Some bare vacancies then gave their electrons to the band, and fell by 0.4 to 1.5 eV (30% of r²SCAN's gap or more), so the small cell can hold forms that a film wouldn't. They were all three neutral ones whose filled level lay within 0.3 eV of the conduction edge, three of 13 from there to 0.7, and seven of nine at +1 within 0.6, but none of 13 deeper forms. With electrons kept at the defect, 39 levels moved by 0.05 eV (root mean square; 4% of that gap), and 81 formation energies by 0.06, but 20 others, in which more than five atoms move over 0.5 Å, by 0.18 (15%). At the same structures, 16 r²SCAN levels differed in VASP by 0.04 eV, and 40 formation energies by 0.07 (root mean squares; 3 and 5% of the gap). From each method's conduction edge, 29 levels lay on average 0.57 eV higher in r²SCAN than in the RPA with G₀W₀'s edge, and 0.40 higher in HSE06 (19 and 14% of G₀W₀'s gap). DD-PBE0's and HISS's differed from the RPA's by 2 and 5% of it (root mean squares), though their gaps are 17% wider. Those tests were made before starts that rearrange the film were added at −1. With about twice the starts, that form's energy then stayed within 0.05 eV at 11 of 16 sites, fell at two, by up to 0.7 eV (about half of r²SCAN's gap), and rose at three, by up to 0.5. In cells eight times as large, 20 forms with two electrons trapped beside one H were relaxed again too. Five of the nine whose filled level lay over r²SCAN's conduction edge or within 0.3 eV of it gave them to the band, but none of 11 deeper ones. With their electrons kept, their levels moved by 0.05 eV (root mean square; 3% of r²SCAN's gap). ", "lab_check": "We found no measured thermodynamic level or formation energy of this defect in an amorphous film, so those and their trends with composition are unchecked. In crystalline ZnO, r²SCAN makes H on an O site a shallow donor, as is observed. Five of hydrogen's harmonic wavenumbers in crystalline ZnO and In₂O₃ were 5.3% from measured ones in r²SCAN (root mean square, with the stretches' anharmonicity taken out), which just misses our bar of 5%. This defect's two were 8% low and 5% high. HSE06's gap of amorphous InGaZnO₄ is 21% under measured ones, and DD-PBE0's and HISS's are 8 to 9% over.", "cell": {"atoms": "Ga36 Zn36 O90", "side_Å": 12.71, "film's_density_g/cm³": 5.17}, "site": "cell 3, site 78 (GaZn2), an O that was chosen at random, apart from its cell's others", "that_O_in_the_perfect_film": {"its_metals_(and_how_many_O_each_has)": "Ga at 1.79 Å (4 O), Zn at 1.90 Å (4 O), Zn at 1.95 Å (4 O)", "Bader_charge_e": -1.29, "electron's_potential_energy_over_the_mean_at_O_eV": 0.56, "atoms_within_3.5_Å_xyz": "O 0.00 0.00 0.00; Ga -0.72 1.62 -0.25; Zn 1.26 -0.70 -1.24; Zn -1.36 -1.07 0.91; Zn 0.52 1.06 2.48; O -0.71 -0.42 2.72; O -1.01 2.21 1.60; O -2.30 1.60 -1.17; O 1.98 1.89 1.52; O 0.28 3.00 -0.89; O -3.02 0.12 1.11; O 2.37 -2.09 -0.58; O 2.26 0.82 -2.22; O -1.67 -2.82 0.28; O 0.58 -0.96 -3.13"}, "cell's_gap_eV": {"r²SCAN": 1.62, "HSE06": 2.84, "DD-PBE0": 4.11, "HISS": 3.76, "HSE06, relaxed": 2.87}, "calculated_static_permittivity_in_the_correction": 10.8, "charges": [{"charge": "+1", "starting_structures": "25", "hydrogen_is": "H on metal", "hydrogen": [{"nearest_O_Å": 2.843, "its_metals": "Ga at 1.63 Å (3 O), Zn at 1.90 Å (3 O)", "Bader_charge_e": -0.44}], "from_the_chosen_site_Å": 0.27, "film's_change": {"furthest_move": "Zn by 0.27 Å"}, "atoms_within_3.5_Å_xyz": "H 0.00 0.00 0.00; Ga -0.70 1.47 0.00; Zn 1.37 -0.78 -1.06; Zn -1.52 -1.25 1.33; O -2.28 1.43 -0.91; O -0.98 2.06 1.82; O 0.28 2.86 -0.64; O -0.60 -0.54 2.91; O 1.92 1.68 1.65; Zn 0.53 1.06 2.85; O 2.26 0.75 -1.98; O 0.61 -1.03 -2.87; O 2.32 -2.16 -0.25; O -1.52 -2.88 0.46; O -3.00 0.00 1.45", "H's_wavenumbers_cm⁻¹": [1607, 766, 646], "formation_energy_eV": {"r²SCAN": 3.52, "HSE06": 3.69, "DD-PBE0": 4.27, "HISS": 4.3, "HSE06, relaxed": 3.7}, "of_which_the_images'_correction_in_r²SCAN_eV": 0.16, "a_lower_form_one_hop_away": {"hop": "from H on metal to a hydroxyl", "barrier_in_r²SCAN_eV": 1.56, "formation_energy_eV": {"r²SCAN": 3.41, "HSE06": 3.55, "DD-PBE0": 4.22, "HISS": 4.4, "HSE06, relaxed": 3.56}}, "to_add_for_a_free_energy_eV": {"for its O, against 0.2 bar of O₂": {"100 °C": -0.4}, "for its H, against 0.05 bar of H₂": {"100 °C": 0.3}, "note": "Those two gases can't be in equilibrium together. In H₂, water sets a far lower potential for O, which wasn't calculated."}}, {"charge": "0", "starting_structures": "11, of which 10 gave electrons to the conduction band and 1 trapped their charge elsewhere in the film", "no_form": "r²SCAN found none here, and the hybrids weren't tried."}, {"charge": "−1", "starting_structures": "60, of which 26 gave electrons to the conduction band, 4 trapped their charge elsewhere in the film and 3 went to another place or bonding", "hydrogen_is": "H on metal", "hydrogen": [{"nearest_O_Å": 2.818, "its_metals": "Ga at 1.63 Å (3 O), Zn at 1.88 Å (3 O)", "Bader_charge_e": -0.45}], "trapped_electrons": {"of_the_highest_filled_level": "Zn with 3 O has 28% (and gains 0.64 e), Zn with 3 O has 21% (and gains 0.48 e)", "closest_of_those_metals": "Zn–Zn at 2.42 Å, against 3.42 in the perfect film"}, "from_the_chosen_site_Å": 0.3, "film's_change": {"furthest_move": "Zn by 0.78 Å", "move_over_0.5_Å": "2 Zn and 2 O", "bonds_broken": "2 Zn–O", "bonds_made": "1 Ga–O"}, "atoms_within_3.5_Å_xyz": "H 0.00 0.00 0.00; Ga -0.68 1.49 0.04; Zn 1.38 -0.74 -1.03; Zn -1.71 -1.29 1.31; O -2.27 1.43 -0.87; O -0.97 2.08 1.80; O 0.31 2.88 -0.59; O 2.01 1.56 1.69; O 0.62 -1.02 -2.83; O 2.27 0.77 -1.93; Zn 0.98 0.37 2.93; O -1.16 -0.30 2.94; O 2.33 -2.15 -0.22; O -1.57 -2.91 0.48; O -3.16 0.00 1.30", "H's_wavenumbers_cm⁻¹": [1605, 765, 650], "trapped_electrons'_Kohn–Sham_level_eV": {"r²SCAN": -0.21, "HSE06": -0.76, "DD-PBE0": -1.8, "HISS": -1.19, "HSE06, relaxed": -0.9}, "formation_energy_eV": {"r²SCAN": 4.5, "HSE06": 4.16, "DD-PBE0": 3.74, "HISS": 4.19, "HSE06, relaxed": 4.1}, "of_which_the_images'_correction_in_r²SCAN_eV": 0.07, "to_add_for_a_free_energy_eV": {"for its O, against 0.2 bar of O₂": {"100 °C": -0.4}, "for its H, against 0.05 bar of H₂": {"100 °C": 0.3}, "note": "Those two gases can't be in equilibrium together. In H₂, water sets a far lower potential for O, which wasn't calculated."}}], "level_(+1/−1)_from_the_conduction_edge_eV": {"r²SCAN": 0.49, "HSE06": 0.24, "DD-PBE0": -0.26, "HISS": -0.06, "HSE06, relaxed": 0.2}, "that_level_with_the_lower_forms_one_hop_away_eV": {"r²SCAN": 0.55, "HSE06": 0.31, "DD-PBE0": -0.24, "HISS": -0.1, "HSE06, relaxed": 0.27}, "stable_charge_at_the_conduction_edge,_before_any_hop": {"r²SCAN": "+1", "HSE06": "+1", "DD-PBE0": "−1", "HISS": "−1", "HSE06, relaxed": "+1"}, "those_methods_agree_on_it": false, "formation_energy_of_this_site's_vacancy_with_no_H,_before_any_settling_elsewhere,_by_charge_eV": {"+2": {"r²SCAN": 4.86, "HSE06": 5.32, "DD-PBE0": 6.48, "HISS": 6.45, "HSE06, relaxed": 5.33}, "0": {"r²SCAN": 3.64, "HSE06": 3.5, "DD-PBE0": 3.64, "HISS": 3.97, "HSE06, relaxed": 3.49}}, "energy_of_filling_it_from_H₂,_for_each_H,_with_electrons_at_the_conduction_edge_eV": {"from charge 0 to +1": {"r²SCAN": -0.12, "HSE06": 0.19, "DD-PBE0": 0.63, "HISS": 0.34, "HSE06, relaxed": 0.21}, "from charge +2 to +1": {"r²SCAN": -1.34, "HSE06": -1.63, "DD-PBE0": -2.21, "HISS": -2.14, "HSE06, relaxed": -1.63}}, "notes": ["At charge −1, in r²SCAN, the highest filled level lies over the conduction edge or within 0.3 eV of it, so in a larger cell the band may take its electrons.", "At charge −1, a start in which the vacancy or its H went to another place or bonding lay 0.9 eV lower in the search."], "note_on_the_runs": "A run of rough relaxations has up to four, with the time of all and the steps of the longest.", "run_times": ["rough r²SCAN relaxations of a search, in our DFT code, 44 runs (162 atoms): 103 to 1,927 s each on 4 vCPUs (AMD EPYC, Intel Xeon).", "relaxations with a learned potential, and not DFT, 2 runs (162 atoms): 5 to 6 s each on one shared H100.", "r²SCAN relaxation and single point, in our DFT code, 3 runs (162 atoms): 178 to 425 s each on 8 vCPUs (AMD EPYC, Intel Xeon).", "single points in HSE06, DD-PBE0, HISS, with the search for lower states, in our DFT code, 3 runs (162 atoms): 37 to 54 s each on one H100.", "HSE06 relaxation and single point, in our DFT code, 3 runs (162 atoms): 20 to 39 s each on one H100.", "r²SCAN force constants by finite differences, in our DFT code, 3 runs (162 atoms): 134 to 327 s each on 8 vCPUs (AMD EPYC, Intel Xeon).", "the molecule O₂ in each method, in our DFT code (2 atoms): 79 s on one H200.", "the molecule H₂ in each method, in our DFT code (2 atoms): 50 s on one H200.", "single points in r²SCAN, HSE06, DD-PBE0, HISS, with the search for lower states, in our DFT code (162 atoms): 125 s on one H100.", "single points in HSE06, with the search for lower states, in our DFT code (162 atoms): 37 s on one H100."]}